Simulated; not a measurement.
{"formula": "SrCoZn2Ga", "space_group": "P4/mmm", "property": "plasma frequency and Fermi velocity", "method": {"name": "r²SCAN", "program": "The DFT code and BoltzTraP2 26.3.1", "known_error": "In our tests on 28 metals, its plasma frequencies missed the measured ones by 13% in the median and were mostly too high, most of all in the magnets Fe and FeSn, at 1.7 and 2.6 times the measured."}, "notes": ["BoltzTraP2 interpolated the bands from 12615 irreducible k-points. The sums over the Fermi surface are at 300 K, without spin–orbit coupling. The plasma frequency is Drude's, unscreened. All electrons are taken to have one mean free path λ, which isn't calculated. Correlations that make electrons heavier are left out.", "These are the figures of the magnetic order that is given, and can change much with that order.", "The remaining notes are on the crystal's structure and ground state.", "r²SCAN puts the magnetic metals Cr, Fe and Co too low in energy beside many of their compounds, so one that has been made can seem unstable, most of all where that element is among its competing phases.", "r²SCAN can give a metal moments that are too large, or that the real one lacks, and can choose the wrong order."], "values": {"plasma_frequency_eV": 2.28, "rms_fermi_velocity_1e5_m_per_s": 3.46, "resistivity_times_mean_free_path_1e-16_ohm_m2": 41.7, "lowest_plasma_frequency_eV": 2.2, "highest_plasma_frequency_eV": 2.42, "resistivity_times_mean_free_path_along_best_axis_1e-16_ohm_m2": 36.8, "resistivity_times_mean_free_path_along_worst_axis_1e-16_ohm_m2": 44.7}, "structure": {"cell": {"a": 4.67, "c": 4.536}, "sites": [["Sr", "1a", 0, 0, 0], ["Co", "1d", 0.5, 0.5, 0.5], ["Zn", "2e", 0, 0.5, 0.5], ["Ga", "1c", 0.5, 0.5, 0]], "relaxed_in": "r²SCAN", "starting_structure": "a calculated one from the Alexandria database"}, "ground_state": {"method": "r²SCAN", "program": "dft", "energy_above_hull_meV_per_atom": 102, "magnetic_order": "antiferromagnetic"}, "notes_on_the_results": {"notes": ["The plasma frequency is 2.20 eV in the ab plane and 2.42 along c, with a root mean square of 2.28. On their own k-mesh, these sums have 0.33 states per eV and atom at the Fermi level.", "The resistivity times λ is 44.7 × 10⁻¹⁶ Ω m² in the ab plane and 36.8 along c, with a harmonic mean of 41.7."]}, "run_times": {"this_property": ["r²SCAN single point with band energies, 31 runs (10 atoms, 8×8×8 k-mesh, spin-polarised): from 15 s (bands at 40 k-points) to 60 s (bands at 901 k-points) on 16 vCPUs (AMD EPYC), summing to 22 min.", "BoltzTraP2, band interpolation and Boltzmann transport, 5 runs (10 atoms, 12 bands): from 6 s (40 irreducible k-points) to 26 s (1,639 irreducible k-points) on 4 vCPUs (Intel Xeon), summing to 59 s.", "BoltzTraP2, band interpolation and Boltzmann transport, 2 runs (10 atoms, 12 bands): 2.4 min (4,531 irreducible k-points) and 17 min (12,615 irreducible k-points) on 32 vCPUs (AMD EPYC).", "Together these used 16 vCPU-hours."]}}